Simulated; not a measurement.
{"formula": "Cd4TeSe3", "space_group": "P-43m", "property": "core-level binding energy in X-ray photoemission", "of": {"line": "Cd 3d5/2"}, "method": {"name": "HSE06 without the valence electrons' spin–orbit coupling, with a core electron taken out of one atom in a supercell of 32 atoms, and the valence electrons relaxed (ΔSCF)", "program": "dft", "known_error": "In our tests without moments, this calculation in HSE06 put 15 measured lines of elements past Ti too low by 0.4 to 2.8 eV, so only differences between one element's crystals should be set against measurements."}, "notes": ["The hole leaves the supercell charged. The DFT code adds 0.31 eV for its periodic images, with the electrons' permittivity of 6.9 that it gives in r²SCAN.", "Counted from the valence band's top, an energy tells as much of that top as of the atom's charge, and a spectrum that is counted from the Fermi level would lie higher.", "If the valence band's top is mainly of the p states of Te, spin–orbit coupling would raise it, and the energy with it, by tenths of an eV.", "The energies are the calculation's own, with no measured line to set their scale. In the supercell, the DFT code's search for a lower state of the electrons was off. Satellites, vibrations and surfaces are left out.", "The remaining notes are on the crystal's structure and ground state.", "Without spin–orbit coupling, a narrow gap in r²SCAN+rVV10 of a compound of Sb, Te, Hg or Tl can be too wide as well as too narrow.", "With spin–orbit coupling a gap in r²SCAN+rVV10 is usually too narrow, so it needn't be nearer the real one than the gap without."], "structure": {"cell": {"a": 6.206}, "sites": [["Cd", "4e", 0.2589, 0.2589, 0.2589], ["Te", "1a", 0, 0, 0], ["Se", "3c", 0, 0.5, 0.5]], "relaxed_in": "r²SCAN+rVV10", "starting_structure": "an ordered model of a disordered alloy, made by putting other elements into a structure from the Materials Project or the Crystallography Open Database and relaxing it with the learned potential PET-OMat"}, "values": {"binding_energy_from_the_valence_band_top_eV": 401.88, "counted_from": "the valence band's top"}, "ground_state": {"method": "r²SCAN+rVV10", "program": "dft", "energy_above_hull_meV_per_atom": 11, "magnetic_order": "none"}, "notes_on_the_results": {"notes": ["The same calculation in plain r²SCAN gives 404.43 eV. Part of that difference is the core's own, and alike in all of the element's crystals."]}, "run_times": {"this_property": ["HSE06 single point (8 atoms, 32 k-points): 14 s on 16 vCPUs (AMD EPYC).", "r²SCAN DFPT permittivity and Born charges with their ground state (8 atoms, 128 k-points, 432-point k-mesh for the density and further k-points of its own for the field's response): 28 s on 16 vCPUs (AMD EPYC).", "pydefect, image-charge correction: 2 s on 4 vCPUs (Intel Xeon).", "HSE06 ΔSCF core-level binding energy from a ground state and a spin-polarised core-hole run (32 atoms, 2×2×2 k-mesh): 8.0 min on 32 vCPUs (AMD EPYC).", "r²SCAN+rVV10 single point (8 atoms, 32 k-points): 6 s on 4 vCPUs (AMD EPYC).", "r²SCAN single point (8 atoms, 32 k-points): 8 s on 4 vCPUs (AMD EPYC).", "r²SCAN ΔSCF core-level binding energy from a ground state and a spin-polarised core-hole run (32 atoms, 2×2×2 k-mesh): 50 s on 16 vCPUs (AMD EPYC).", "Together these used 4.7 vCPU-hours."]}}